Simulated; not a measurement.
{"formula": "Na2Ni(SO4)2·4H2O", "space_group": "P2_1/c", "property": "electronic permittivity and Born charges", "method": {"name": "HSE06 perturbation theory, with the ions held, on the structure from r²SCAN+U (U = 2.4 eV on Ni), in its magnetic order", "program": "dft", "known_error": "In our tests of HSE06 on 15 magnetic insulators, beside four in which it gave no value or didn't finish, the electronic permittivity was typically 6% from the measured one, and no crystal's mean error was much over 10%, except in two compounds of Eu, whose values were 20 and 51% too high, but no tested crystal was molecular or hydrogen-bonded."}, "notes": ["The indices and the reflectance, at normal incidence, hold well below the gap and above the vibrations, and the polarisability is by Clausius and Mossotti's relation. A single permittivity is a mean over directions, and the single index and the reflectance follow from the mean electronic permittivity. The principal indices are listed lowest first, and the birefringence is their spread.", "Tensors have x along a and y in the plane of a and b, and a Born tensor is that of the atom at its site's listed position, with a row for each direction of the field. An element's sites are numbered in the structure's order.", "The structure's stability wasn't tested in HSE06.", "The remaining notes are on the crystal's structure and ground state.", "In our tests on oxides of divalent Mn or Ni, the gap in r²SCAN with a U was mostly too narrow, by up to 1.8 eV.", "r²SCAN+U can choose the wrong magnetic order, or give one to a crystal that really has none."], "caution": "The crystal's structure or ground state is in some doubt; see the notes after the results.", "values": {"electronic_permittivity": 2.3, "refractive_index": 1.52, "principal_refractive_indices": [1.514, 1.516, 1.519], "birefringence": 0.005, "reflectance_below_the_gap": 0.042, "electronic_polarisability_Å3_per_formula_unit": 17.5, "electronic_permittivity_tensor": [[2.31, 0, 0], [0, 2.3, 0], [0, 0, 2.29]], "born_charges_e": [{"site": "Na", "mean": 1.14, "tensor": [[1.13, -0.03, 0], [0.03, 1.15, 0.05], [-0.02, -0.02, 1.15]]}, {"site": "Ni", "mean": 2.06, "tensor": [[2.12, -0.03, 0.02], [0.24, 2.05, 0.16], [0.17, 0.14, 2.0]]}, {"site": "H1", "mean": 0.59, "tensor": [[0.55, -0.1, -0.37], [-0.04, 0.48, 0.11], [-0.24, 0.15, 0.73]]}, {"site": "H2", "mean": 0.61, "tensor": [[0.57, 0.53, 0.1], [0.33, 0.91, 0.07], [0.06, 0.04, 0.34]]}, {"site": "H3", "mean": 0.63, "tensor": [[0.49, 0.38, -0.14], [0.33, 0.87, -0.24], [-0.26, -0.46, 0.54]]}, {"site": "H4", "mean": 0.56, "tensor": [[0.59, -0.01, 0.29], [0.04, 0.36, 0.1], [0.38, 0.04, 0.75]]}, {"site": "S", "mean": 3.42, "tensor": [[3.43, -0.26, 0.18], [0.39, 3.31, -0.38], [-0.19, -0.18, 3.52]]}, {"site": "O1", "mean": -1.1, "tensor": [[-0.98, -0.1, 0.21], [0.02, -1.25, -0.09], [0.27, -0.2, -1.08]]}, {"site": "O2", "mean": -1.02, "tensor": [[-0.92, -0.18, -0.05], [-0.13, -1.02, -0.13], [-0.15, -0.02, -1.14]]}, {"site": "O3", "mean": -1.36, "tensor": [[-1.3, -0.41, -0.28], [-0.52, -1.56, -0.33], [-0.21, -0.29, -1.21]]}, {"site": "O4", "mean": -1.44, "tensor": [[-1.15, -0.47, -0.32], [-0.3, -1.92, -0.66], [-0.22, -0.65, -1.25]]}, {"site": "O5", "mean": -1.53, "tensor": [[-1.21, -0.04, 0.2], [-0.14, -1.11, 0.23], [0.26, 0.12, -2.26]]}, {"site": "O6", "mean": -1.53, "tensor": [[-2.27, -0.1, 0.15], [0.03, -1.24, -0.06], [0.22, -0.04, -1.09]]}]}, "measured": ["Measured: refractive index 1.513 (at 589 nm, least principal value).", "Measured: refractive index 1.518 (at 589 nm, middle principal value).", "Measured: refractive index 1.514 (at 589 nm, least principal value)."], "structure": {"cell": {"a": 5.468, "b": 8.162, "c": 11.006, "beta": 99.78}, "sites": [["Na", "4e", 0.1215, 0.0726, 0.3637], ["Ni", "2a", 0, 0, 0], ["H", "4e", 0.2361, 0.7249, 0.0122], ["H", "4e", 0.2208, 0.6364, 0.3432], ["H", "4e", 0.2308, 0.0551, 0.8202], ["H", "4e", 0.3233, 0.6925, 0.637], ["S", "4e", 0.3771, 0.2146, 0.6365], ["O", "4e", 0.1211, 0.5354, 0.336], ["O", "4e", 0.1736, 0.7126, 0.5764], ["O", "4e", 0.2113, 0.0846, 0.5796], ["O", "4e", 0.3207, 0.1272, 0.0718], ["O", "4e", 0.3571, 0.2314, 0.7696], ["O", "4e", 0.3589, 0.6737, 0.87]], "relaxed_in": "r²SCAN+U (U = 2.4 eV on Ni)", "starting_structure": "a measured one from the Crystallography Open Database"}, "ground_state": {"method": "r²SCAN+U", "program": "dft", "energy_above_hull_meV_per_atom": 0, "magnetic_order": "ferromagnetic", "kind_of_order_is_decided_in_this_method": false}, "notes_on_the_results": {"notes": ["The remaining notes are on the crystal's structure and ground state.", "The magnetic order is undecided, since the lowest states are too close to rank with confidence."]}, "run_times": {"this_property": ["HSE06 single point (50 atoms, 6 k-points, spin-polarised): 46 s on 16 vCPUs (Intel Xeon).", "HSE06 DFPT permittivity and Born charges with their ground state (50 atoms, 6 k-points, further k-points of its own for the field's response, spin-polarised): 17 min on 32 vCPUs (Intel Xeon).", "Together these used 9.1 vCPU-hours."]}}